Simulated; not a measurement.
{"formula": "Rb5K3H8", "space_group": "R-3m", "property": "band gap", "method": {"name": "HSE06, without phonons or spin–orbit coupling, but for the values that name the coupling", "program": "dft", "known_error": "In our tests on 150 semiconductors to which it gave 1 to 4 eV, HSE06 missed the measured gap by 0.3 eV on average, and was up to about 1 eV too narrow in ionic ones."}, "values": {"band_gap_eV": 3.98, "gap_type": "direct", "valence_top_at": "Γ", "conduction_bottom_at": "Γ", "least_direct_gap_eV": 3.98, "band_gap_with_spin_orbit_eV": 3.97}, "structure": {"cell": {"a": 8.235, "c": 20.221}, "sites": [["Rb", "3a", 0, 0, 0], ["Rb", "3b", 0, 0, 0.5], ["Rb", "9d", 0.5, 0, 0.5], ["K", "9e", 0.5, 0, 0], ["H", "6c", 0, 0, 0.2541], ["H", "18h", 0.1638, 0.8362, 0.5862]], "relaxed_in": "r²SCAN+rVV10", "starting_structure": "a calculated one from the Alexandria database"}, "ground_state": {"method": "r²SCAN+rVV10", "program": "dft", "energy_above_hull_meV_per_atom": 5, "band_gap_eV": 3.31, "magnetic_order": "none"}, "notes_on_the_results": {"notes": ["The gap with spin–orbit coupling is HSE06's, less the 0.01 eV that the coupling takes from the gap in r²SCAN on this structure."]}, "run_times": {"this_property": ["HSE06 single point with band energies (16 atoms, 16 k-points, bands at 2 k-points): 13 s on 16 vCPUs (AMD EPYC).", "r²SCAN single point, 2 runs (16 atoms): 7 s (3×3×3 k-mesh) and 27 s (5×5×5 k-mesh) on 4 vCPUs.", "r²SCAN single point with band energies (16 atoms, 3×3×3 k-mesh, bands at 35 k-points): 6 s on 16 vCPUs (Intel Xeon).", "r²SCAN single point with band energies (16 atoms, 3×3×3 k-mesh, bands at 3 k-points): 6 s on 4 vCPUs (Intel Xeon).", "r²SCAN+SOC single point with band energies (16 atoms, 3×3×3 k-mesh, with a search for the band edges over many further k-points): 8 s on 16 vCPUs (AMD EPYC).", "Together these used 9.9 vCPU-minutes.", "Of these, the runs added for a study of the band edges with spin–orbit coupling (methods run: r²SCAN, r²SCAN+SOC) used 6.4 vCPU-minutes.", "A calculation may also rest on runs that weren't added for it."]}}